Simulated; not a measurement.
{"formula": "Cr3MnB4", "space_group": "Pmm2", "property": "plasma frequency and Fermi velocity", "method": {"name": "r²SCAN", "program": "The DFT code and BoltzTraP2 26.3.1", "known_error": "In our tests on 28 metals, its plasma frequencies missed the measured ones by 13% in the median and were mostly too high, most of all in the magnets Fe and FeSn, at 1.7 and 2.6 times the measured."}, "notes": ["BoltzTraP2 interpolated the bands from 1078 irreducible k-points. The sums over the Fermi surface are at 300 K, without spin–orbit coupling. The plasma frequency is Drude's, unscreened. All electrons are taken to have one mean free path λ, which isn't calculated. Correlations that make electrons heavier are left out.", "These are the figures of the magnetic order that is given, and can change much with that order.", "The remaining notes are on the crystal's structure and ground state.", "r²SCAN puts the magnetic metals Cr, Fe and Co too low in energy beside many of their compounds, so one that has been made can seem unstable, most of all where that element is among its competing phases.", "r²SCAN can give a metal moments that are too large, or that the real one lacks, and can choose the wrong order."], "structure": {"cell": {"a": 2.909, "b": 2.937, "c": 7.784}, "sites": [["Cr", "1a", 0, 0, 0], ["Cr", "1b", 0, 0.5, 0.4994], ["Cr", "1c", 0.5, 0, 0.2894], ["Mn", "1d", 0.5, 0.5, 0.7873], ["B", "1a", 0, 0, 0.7105], ["B", "1b", 0, 0.5, 0.208], ["B", "1c", 0.5, 0, 0.5784], ["B", "1d", 0.5, 0.5, 0.0772]], "relaxed_in": "r²SCAN", "starting_structure": "a guess, made by putting other elements into another crystal's structure, and relaxing or resizing it with learned potentials"}, "values": {"plasma_frequency_eV": 2.19, "rms_fermi_velocity_1e5_m_per_s": 1.77, "resistivity_times_mean_free_path_1e-16_ohm_m2": 19.8, "lowest_plasma_frequency_eV": 1.61, "highest_plasma_frequency_eV": 2.59, "resistivity_times_mean_free_path_along_best_axis_1e-16_ohm_m2": 14.5, "resistivity_times_mean_free_path_along_worst_axis_1e-16_ohm_m2": 34.3}, "ground_state": {"method": "r²SCAN", "program": "dft", "energy_above_hull_meV_per_atom": 14, "magnetic_order": "antiferromagnetic"}, "notes_on_the_results": {"notes": ["The plasma frequency is 2.59 eV along a, 2.27 along b and 1.61 along c, with a root mean square of 2.19. On their own k-mesh, these sums have 0.49 states per eV and atom at the Fermi level.", "The resistivity times λ is 14.5 × 10⁻¹⁶ Ω m² along a, 18.6 along b and 34.3 along c, with a harmonic mean of 19.8."]}, "run_times": {"this_property": ["r²SCAN single point with band energies, 6 runs (16 atoms, 700 k-points, spin-polarised): from 59 s (bands at 154 k-points) to 96 s (bands at 320 k-points) on 16 vCPUs (AMD EPYC), summing to 7.8 min.", "BoltzTraP2, band interpolation and Boltzmann transport, 3 runs (16 atoms, 20 bands): from 5 s (154 irreducible k-points) to 10 s (1,078 irreducible k-points) on 4 vCPUs (AMD EPYC), summing to 21 s.", "Together these used 2.1 vCPU-hours."]}}